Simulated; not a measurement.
{"what": "the O 1s, Ga 2p and Al 2p XPS lines at a defect", "defect": "a vacancy of O", "passivant": "2 H", "place": "0.8 Å into the amorphous Al₂O₃ from interface 1, the Ga face, (0001), of GaN under Al₂O₃", "stack": "Al₂O₃ on GaN(0001)", "series": ["XPS lines: the passivants of one O vacancy (at O157, a vacancy of O) in a stack of Al₂O₃ on GaN(0001), by the passivant"], "model": "The clean cell has 285 atoms and is 11.5 × 11.5 Å in the plane. It repeats 13 Å of GaN and 11 Å of amorphous Al₂O₃, with no vacuum. The cell is a periodic stack of 13 Å of GaN(0001), at its own r²SCAN lattice in the plane, and 11 Å of amorphous Al₂O₃, of about 3.2 g/cm³. The channel's two faces have 14 Ga–O, 12 N–Al, 3 N–H and 1 Ga–H bonds. The film has just enough oxygen to close every shell. The learned potentials NEP89 and PET-MAD melted the film and cooled it over about 110 ps, with restraints that kept the faces' chosen bonds, the layers and a small dipole, and hindered its crystallising. It was chosen from several such quenches for a clean gap and a weak field in the channel, in r²SCAN. r²SCAN made and undid 24 defects in it, to let it settle, and relaxed its atoms and its period. A real interface has many local structures, and this is only one model. The disorder of so small a cell leaves a built-in field of about 0.9 V/nm in the film, in HSE06, which shifts its levels with depth. The Al₂O₃ has partly ordered, following the crystal, with its O in five planes, so it is no true glass, though its band edges are taken as the glass's.", "method": "XPS binding energies by ΔSCF in VASP 6.6.1, with plane waves to 420 eV and PAW potentials, in the screened hybrid HSE06, the meta-GGA r²SCAN and the GGA PBEsol, each self-consistent. A binding energy is the total energy with one core electron taken from one atom, less the ground state's, with the atoms held. The valence electrons relax about the hole. The hole is spherical and has no spin, and the other core electrons are frozen, so there are no multiplets, spin–orbit splittings, satellites or widths. The structures were relaxed beforehand in our DFT code's HSE06. The runs have the one k-point (¼, ¼, ¼). The electron leaves the cell, and the hole's periodic images are removed by this study's own solution of Komsa and Pasquarello's model, with the layers' calculated optical permittivities. That leaves a lone hole at its nearest interface, with the thick layer on each side going on for ever, and with any layer of under 8.5 Å between them as it is. No layer has free carriers. The defect has the lowest form that a search found near its site, from starts that were built by rule or proposed by learned potentials. It's named as it was built, and its bonds show what it became. Only a few of the added and near atoms have a hole. Most near ones were picked for a bond to an added atom or for the largest change of their potential in our DFT code, so they aren't typical. Each charge has the spin that a search for lower electronic states found in our DFT code, and keeps it with the hole. Of the charges that stayed at the defect, those given are up to three that HSE06 has lowest as the Fermi level crosses the gap of GaN, with the one at its top, and the neutral one of a bare O vacancy. None under −4 was tried, and those over +4 only for some impurities and added protons. The defect's own images are removed by that model too, with static permittivities, and its cell is lined up with the clean stack at the far atoms. The PAW files are Al_GW, Ga_d, H, N and O. VASP's warning from BRMIX comes once, as a charged cell's run starts from neutral atoms' densities, and is harmless there. Where mixing didn't settle, a run went on by direct minimisation, and any error from FEXCP is that first try's.", "known_errors": "Against measurements, this study's HSE06 values (r²SCAN's at metals) were off on average by 0.32 eV (28.4%) in 55 shifts of atoms at interfaces or defects (with the right sign in 50 of the 51 of 0.3 eV or more), 0.33 eV (12.1%) in 16 shifts between layers (with the right sign in 16 of the 16 of 0.3 eV or more) and 0.42 eV (42% of a typical shift of 1 eV) in 38 lines counted from another element's or from a metal's Fermi level. Our marks are 25% with nine right signs in ten for each of the first two groups, and 0.5 eV for the third. By those, the first misses. Without GeO₂'s values, whose miss led us to change Ge's PAW file, the first group was 0.29 eV (26.6%) off, and the first misses. 49 more measured values have no calculated one. A measured peak's assignment to a bonding is itself often inferred, and some were measured on another shell, as Ga's and Ge's 3d. Of the shifts in the first two groups, O's 12 were 0.50 eV (32.1%) off; Ga's 6 were 0.39 eV (55%) off, too small. As a test of the frozen core, HSE06's shifts between gas molecules were set against all-electron ΔSCF in PySCF: O 1s was, on average over 15 shifts, 0.02 eV (1%) off; Ga 2p was, on average over 2 shifts, 0.08 eV (5%) too large; Al 2p was, on average over 2 shifts, 0.15 eV (12%) off. In r²SCAN, a cell of twice the area moved six shifts in three clean stacks by up to 0.04 eV (4% of a shift of 1 eV), and a 4 × 4 mesh of k-points by up to 0.01. A shift between two layers includes this model's interface dipole. Its error can only be judged from the band offsets, which have the functional's own error too. In our DFT code's HSE06 its barrier for holes from GaN into amorphous Al₂O₃, at its (0001) face, is 0.65 eV (60%) under the median of 5 laboratories' measurements, which span 1.4 eV. In our DFT code's HSE06 its barrier for holes from GaN into amorphous Al₂O₃, at its (000-1) face, is 0.56 eV (28%) under one laboratory's measurement. Over this study's defects the size checks average 0.02, 0.03 and 0.07 eV at charges 0, ±1 and ±2 (about 9, 3 and 6% of the initial-state changes), though far-reaching forms have none. At ±3 and ±4, where few have one, the correction for the defect's images averages 0.4 eV (25%). No higher charge has one, so those are the least sure. ", "notes": ["With the defect in charge +4, the passivant has left the vacancy's neighbours, and bonds only to O161 and O278; 7 bonds beyond the defect's own atoms have formed or broken, so the changes include a rearrangement of the stack.", "With the defect in charge +2, 5 bonds beyond the defect's own atoms have formed or broken, so the changes include a rearrangement of the stack."], "conventions": "A shift is positive where the binding energy is higher, and counts from a layer's mean line in the clean stack: O 1s and Al 2p from that of the amorphous Al₂O₃ and Ga 2p from that of the GaN. A mean line is that of the layer's regular inner atoms, with their mean initial state and the mean screening of up to three of them. A shift's initial-state part is that of the core's Kohn–Sham level in the ground state, and its final-state part is the rest, which comes from how the hole is screened. Each binding energy is calculated as a difference from the same line in a gas, and put on an absolute scale by the measured O 1s at 539.9 eV in H₂O (as given in Huang, J. Chem. Theory Comput., 20, 7990, 2024) and Al 2p at 79.33 eV in Al(C₅H₇O₂)₃ (as given in Schaaf, Lawrence Berkeley Laboratory preprint LBL-4176, 1975, on an old scale that is probably about 0.2 eV low). A shift uses no measured value. The valence edge of GaN is its bulk's, at the layer's middle in the clean stack, in each functional's own bands, and a crystal's includes spin–orbit coupling. Its distance from this cell's last filled level is our DFT code's, with r²SCAN's for PBEsol. A measurement from the Fermi level is higher by that level's height over the edge. An IAO charge is an atom's charge in our DFT code's intrinsic atomic orbitals, in HSE06, without the hole. Atoms keep their numbers in the clean stack. A depth counts from the plane that divides two layers, which an interface's own atoms can lie on either side of. Interface 1 is the Ga face, (0001), of GaN under Al₂O₃. Interface 2 is the N face, (000-1), of GaN under Al₂O₃. Added atoms follow the last. A change is an atom's binding energy with the defect, less its own in the clean stack. Places in Å count from the defect's centre, with z across the layers. In the model of the images the defect is three Gaussian charges of either sign, at that centre and 4 Å above and below it, which add up to its own and are fitted to the far atoms' levels.", "mean_lines_of_the_clean_stack": [{"line": "Ga 2p", "layer": "GaN", "inner_atoms": 45, "of_which_a_hole_counts_in_the_mean": 1, "shift_eV": "the zero", "Ga 2p binding energy from the valence edge of GaN, less that of gaseous GaCl₃ from the vacuum, eV": {"HSE06": -11.11, "r²SCAN": -10.53, "PBEsol": -10.21}, "standard_deviation_of_their_initial_state_shifts_in_PBEsol_eV": 0.05, "slope_of_the_layer's_initial_state_shifts_along_z_in_PBEsol_eV_per_nm": -0.08, "part of the line that is screening by the other layers, in the continuum model, eV": 0.04}, {"line": "Al 2p", "layer": "amorphous Al₂O₃", "inner_atoms": 27, "of_which_a_hole_counts_in_the_mean": 3, "shift_eV": "the zero", "Al 2p binding energy from the valence edge of GaN, eV": {"HSE06": 72.97, "r²SCAN": 73.52, "PBEsol": 73.71}, "standard_deviation_of_their_initial_state_shifts_in_PBEsol_eV": 0.35, "slope_of_the_layer's_initial_state_shifts_along_z_in_PBEsol_eV_per_nm": 0.7, "part of the line that is screening by the other layers, in the continuum model, eV": -0.1}, {"line": "O 1s", "layer": "amorphous Al₂O₃", "inner_atoms": 40, "of_which_a_hole_counts_in_the_mean": 3, "shift_eV": "the zero", "O 1s binding energy from the valence edge of GaN, eV": {"HSE06": 529.45, "r²SCAN": 530.07, "PBEsol": 530.33}, "standard_deviation_of_their_initial_state_shifts_in_PBEsol_eV": 0.4, "slope_of_the_layer's_initial_state_shifts_along_z_in_PBEsol_eV_per_nm": 0.7, "part of the line that is screening by the other layers, in the continuum model, eV": -0.1}], "the_same_atoms_in_the_clean_stack": [{"atom": "O161", "place": "0.8 Å into the amorphous Al₂O₃ from interface 1", "bonds_angstrom": {"Al211": 1.787, "Ga146": 1.84, "Al200": 1.895}, "bond_angles_degrees": [106, 122, 128], "iao_charge": -0.83, "O 1s shift, eV": {"HSE06": -0.95, "r²SCAN": -0.97, "PBEsol": -0.93}, "parts_of_PBEsol's_shift_eV": {"initial_state": -0.42, "final_state": -0.51}}, {"atom": "Ga142", "place": "1.0 Å into the GaN from interface 1", "bonds_angstrom": {"O157": 1.846, "N129": 1.922, "N128": 1.93, "N124": 1.949}, "iao_charge": 0.93, "Ga 2p shift, eV": {"HSE06": 0.06, "r²SCAN": 0.05, "PBEsol": 0.04}, "parts_of_PBEsol's_shift_eV": {"initial_state": -0.2, "final_state": 0.24}}, {"atom": "Al214", "place": "1.9 Å into the amorphous Al₂O₃ from interface 1", "bonds_angstrom": {"O177": 1.744, "O157": 1.771, "O156": 1.791, "O206": 1.813}, "iao_charge": 1.34, "Al 2p shift, eV": {"HSE06": -0.32, "r²SCAN": -0.34, "PBEsol": -0.32}, "parts_of_PBEsol's_shift_eV": {"initial_state": -0.24, "final_state": -0.08}}], "with_the_defect": [{"charge": "+4", "net_spin_moment_mu_B": 0, "Fermi levels at which our DFT code's HSE06 has it lowest of the charges that stayed at the defect, in eV over the valence edge of GaN where that layer comes nearest, in a gap of 3.21 eV": [0.0, 0.68], "place": "1.7 Å into the amorphous Al₂O₃ from interface 1", "new_bonds_angstrom": {"O155–Al228": 1.86, "O161–H286": 1.0, "O212–Al228": 2.01, "Al214–O238": 1.82, "O215–Al218": 2.11, "O278–H287": 0.97}, "broken_bonds_angstrom": {"O161–Al200": 2.29, "O177–Al255": 2.83, "O212–Al230": 2.39, "Al228–O278": 2.62, "O238–Al279": 2.58}, "atoms_with_a_hole": [{"atom": "O161", "which": "bonded to the added H", "place": "0.8 Å into the amorphous Al₂O₃ from interface 1", "bonds_angstrom": {"H286": 1.004, "Al211": 1.845, "Ga146": 1.93}, "bond_angles_degrees": [111, 112, 124], "iao_charge": -0.73, "O 1s shift, eV": {"HSE06": 2.37, "r²SCAN": 2.3, "PBEsol": 2.16}, "parts_of_PBEsol's_shift_eV": {"initial_state": 2.46, "final_state": -0.3}, "change_eV": {"HSE06": 3.33, "r²SCAN": 3.27, "PBEsol": 3.09}, "parts_of_PBEsol's_change_eV": {"initial_state": 2.88, "final_state": 0.21}}, {"atom": "Ga142", "which": "3.2 Å from the defect's centre", "place": "1.4 Å into the GaN from interface 1", "bonds_angstrom": {"N129": 1.86, "N124": 1.866, "N128": 1.87}, "bond_angles_degrees": [118, 119, 120], "iao_charge": 0.92, "Ga 2p shift, eV": {"HSE06": 2.18, "r²SCAN": 2.09, "PBEsol": 2.0}, "parts_of_PBEsol's_shift_eV": {"initial_state": 2.05, "final_state": -0.05}, "change_eV": {"HSE06": 2.12, "r²SCAN": 2.04, "PBEsol": 1.96}, "parts_of_PBEsol's_change_eV": {"initial_state": 2.25, "final_state": -0.29}}, {"atom": "Al214", "which": "2.3 Å from the defect's centre", "place": "2.1 Å into the amorphous Al₂O₃ from interface 1", "bonds_angstrom": {"O177": 1.734, "O156": 1.818, "O238": 1.82, "O206": 1.827}, "iao_charge": 1.36, "Al 2p shift, eV": {"HSE06": 2.0, "r²SCAN": 1.91, "PBEsol": 1.83}, "parts_of_PBEsol's_shift_eV": {"initial_state": 1.9, "final_state": -0.07}, "change_eV": {"HSE06": 2.31, "r²SCAN": 2.24, "PBEsol": 2.14}, "parts_of_PBEsol's_change_eV": {"initial_state": 2.14, "final_state": 0.0}}], "near_atoms_angstrom": {"O177": [0.44, -0.77, 0.55], "Al200": [0.94, 0.94, 0.34], "H286": [1.68, -0.99, -0.35], "H287": [-1.2, 1.23, 1.2], "O278": [-0.34, 1.6, 1.48], "Al214": [-0.49, -2.23, 0.43], "O161": [2.29, -0.43, -0.91], "O162": [0.77, 2.28, -0.79], "O206": [-2.03, -1.48, 1.05], "O232": [2.53, 0.9, 1.21], "Ga142": [-0.96, -0.18, -3.07], "O156": [0.38, -3.2, -0.84], "N128": [0.4, -1.45, -3.26], "Al218": [-0.41, 1.39, 3.34], "Ga146": [2.17, -0.9, -2.78], "O207": [-1.92, 0.47, 3.14], "O158": [-1.86, 3.19, -0.66], "Al228": [-0.27, 3.79, 0.04], "Al211": [3.88, -0.1, -0.04], "O246": [2.98, -1.79, 1.87], "O197": [-3.61, 1.91, 1.45]}, "PBEsol's initial-state changes of the near atoms' lines, with no hole, eV": {"O177 1s": 1.81, "Al200 2p": 2.15, "O278 1s": 3.15, "Al214 2p": 2.14, "O161 1s": 2.88, "O162 1s": 1.8, "O206 1s": 1.48, "O232 1s": 2.15, "Ga142 2p": 2.25, "O156 1s": 1.63, "N128 1s": 1.79, "Al218 2p": 1.98, "Ga146 2p": 1.59, "O207 1s": 1.37, "O158 1s": 1.34, "Al228 2p": 1.54, "Al211 2p": 1.58, "O246 1s": 1.61, "O197 1s": 1.32}}, {"charge": "+2", "net_spin_moment_mu_B": 0, "Fermi levels at which our DFT code's HSE06 has it lowest of the charges that stayed at the defect, in eV over the valence edge of GaN where that layer comes nearest, in a gap of 3.21 eV": [0.69, 2.37], "place": "1.4 Å into the amorphous Al₂O₃ from interface 1", "new_bonds_angstrom": {"Ga142–H286": 1.66, "O155–Al228": 1.91, "O212–Al228": 2.09, "Al214–O238": 1.86, "O278–H287": 0.97}, "broken_bonds_angstrom": {"O212–Al230": 2.45, "Al228–O278": 2.48, "O238–Al279": 2.53}, "atoms_with_a_hole": [{"atom": "O161", "which": "3.0 Å from the defect's centre", "place": "0.8 Å into the amorphous Al₂O₃ from interface 1", "bonds_angstrom": {"Al211": 1.806, "Al200": 1.844, "Ga146": 1.862}, "bond_angles_degrees": [103, 118, 135], "iao_charge": -0.84, "O 1s shift, eV": {"HSE06": -0.06, "r²SCAN": -0.1, "PBEsol": -0.09}, "parts_of_PBEsol's_shift_eV": {"initial_state": 0.46, "final_state": -0.55}, "change_eV": {"HSE06": 0.9, "r²SCAN": 0.88, "PBEsol": 0.84}, "parts_of_PBEsol's_change_eV": {"initial_state": 0.87, "final_state": -0.03}}, {"atom": "Ga142", "which": "bonded to the added H", "place": "0.9 Å into the GaN from interface 1", "bonds_angstrom": {"H286": 1.662, "N129": 1.925, "N128": 1.928, "N124": 1.939}, "iao_charge": 0.74, "Ga 2p shift, eV": {"HSE06": 0.8, "r²SCAN": 0.8, "PBEsol": 0.76}, "parts_of_PBEsol's_shift_eV": {"initial_state": 0.8, "final_state": -0.04}, "change_eV": {"HSE06": 0.74, "r²SCAN": 0.75, "PBEsol": 0.71}, "parts_of_PBEsol's_change_eV": {"initial_state": 1.0, "final_state": -0.29}}, {"atom": "Al214", "which": "2.6 Å from the defect's centre", "place": "2.2 Å into the amorphous Al₂O₃ from interface 1", "bonds_angstrom": {"O177": 1.757, "O156": 1.811, "O206": 1.836, "O238": 1.857}, "iao_charge": 1.34, "Al 2p shift, eV": {"HSE06": 1.3, "r²SCAN": 1.24, "PBEsol": 1.18}, "parts_of_PBEsol's_shift_eV": {"initial_state": 1.3, "final_state": -0.12}, "change_eV": {"HSE06": 1.62, "r²SCAN": 1.58, "PBEsol": 1.5}, "parts_of_PBEsol's_change_eV": {"initial_state": 1.53, "final_state": -0.03}}], "near_atoms_angstrom": {"H286": [0.11, -0.46, -0.7], "H287": [-0.42, 0.97, 1.27], "Al200": [1.77, 0.44, 0.39], "O278": [0.45, 1.29, 1.55], "O177": [1.46, -1.15, 1.47], "Ga142": [-0.12, -0.44, -2.34], "O206": [-1.14, -1.74, 1.29], "Al214": [0.48, -2.44, 0.79], "O162": [1.6, 2.02, -0.54], "O161": [2.92, -0.57, -0.64], "O158": [-1.07, 2.91, -0.37], "N129": [0.26, 1.34, -2.96], "Al228": [0.57, 3.43, 0.3], "O207": [-1.07, 0.21, 3.41], "Al218": [0.42, 1.14, 3.38], "N124": [-1.9, -0.99, -2.9], "N128": [1.18, -1.7, -3.0], "O156": [1.24, -3.41, -0.53], "O197": [-2.81, 1.61, 1.75], "Al230": [-2.55, 3.07, 0.74], "Al178": [-2.65, 1.15, 3.44]}, "PBEsol's initial-state changes of the near atoms' lines, with no hole, eV": {"Al200 2p": 1.38, "O278 1s": 2.55, "O177 1s": 1.04, "Ga142 2p": 1.0, "O206 1s": 0.9, "Al214 2p": 1.53, "O162 1s": 0.82, "O161 1s": 0.87, "O158 1s": 0.78, "N129 1s": 0.6, "Al228 2p": 1.03, "O207 1s": 0.78, "Al218 2p": 1.26, "N124 1s": 0.52, "N128 1s": 0.71, "O156 1s": 1.02, "O197 1s": 0.71, "Al230 2p": 0.62, "Al178 2p": 0.54}}, {"charge": "0", "net_spin_moment_mu_B": 0, "Fermi levels at which our DFT code's HSE06 has it lowest of the charges that stayed at the defect, in eV over the valence edge of GaN where that layer comes nearest, in a gap of 3.21 eV": [2.37, 3.21], "place": "0.7 Å into the amorphous Al₂O₃ from interface 1", "new_bonds_angstrom": {"Ga142–H286": 1.64, "Al200–H286": 1.88, "Al214–O238": 1.93, "Al214–H287": 1.67}, "broken_bonds_angstrom": {"O238–Al279": 2.64}, "atoms_with_a_hole": [{"atom": "O161", "which": "2.9 Å from the defect's centre", "place": "0.7 Å into the amorphous Al₂O₃ from interface 1", "bonds_angstrom": {"Al211": 1.801, "Ga146": 1.839, "Al200": 1.874}, "bond_angles_degrees": [105, 120, 132], "iao_charge": -0.83, "O 1s shift, eV": {"HSE06": -0.9, "r²SCAN": -0.92, "PBEsol": -0.88}, "parts_of_PBEsol's_shift_eV": {"initial_state": -0.35, "final_state": -0.53}, "change_eV": {"HSE06": 0.05, "r²SCAN": 0.05, "PBEsol": 0.05}, "parts_of_PBEsol's_change_eV": {"initial_state": 0.07, "final_state": -0.02}}, {"atom": "Ga142", "which": "bonded to the added H", "place": "0.9 Å into the GaN from interface 1", "bonds_angstrom": {"H286": 1.638, "N128": 1.935, "N124": 1.962, "N129": 1.967}, "iao_charge": 0.76, "Ga 2p shift, eV": {"HSE06": 0.08, "r²SCAN": 0.08, "PBEsol": 0.04}, "parts_of_PBEsol's_shift_eV": {"initial_state": 0.03, "final_state": 0.01}, "change_eV": {"HSE06": 0.02, "r²SCAN": 0.03, "PBEsol": 0.0}, "parts_of_PBEsol's_change_eV": {"initial_state": 0.23, "final_state": -0.23}}, {"atom": "Al214", "which": "bonded to the added H", "place": "2.0 Å into the amorphous Al₂O₃ from interface 1", "bonds_angstrom": {"H287": 1.667, "O177": 1.817, "O156": 1.867, "O206": 1.927, "O238": 1.931}, "iao_charge": 1.19, "Al 2p shift, eV": {"HSE06": -0.46, "r²SCAN": -0.48, "PBEsol": -0.48}, "parts_of_PBEsol's_shift_eV": {"initial_state": -0.13, "final_state": -0.35}, "change_eV": {"HSE06": -0.14, "r²SCAN": -0.14, "PBEsol": -0.16}, "parts_of_PBEsol's_change_eV": {"initial_state": 0.1, "final_state": -0.26}}], "near_atoms_angstrom": {"H286": [0.19, 0.85, 0.02], "H287": [-0.43, -1.28, -0.17], "Ga142": [-0.13, 0.5, -1.55], "Al214": [0.32, -1.51, 1.3], "Al200": [1.68, 1.31, 1.08], "O177": [1.35, -0.26, 2.13], "O206": [-1.3, -0.83, 2.08], "N128": [1.16, -0.75, -2.27], "N124": [-1.92, -0.04, -2.15], "O156": [1.46, -2.53, 0.22], "O161": [2.92, 0.34, 0.07], "Ga141": [0.76, -2.5, -1.55], "Al276": [-2.85, -0.69, 1.22], "N129": [0.23, 2.29, -2.26], "O278": [0.57, 2.34, 2.17], "O153": [-2.72, -2.04, 0.1], "O162": [1.74, 2.92, 0.13], "Ga138": [-2.37, -1.85, -1.69], "Ga147": [2.02, 2.82, -1.69], "O238": [0.21, -3.16, 2.3], "N123": [-1.01, -3.11, -2.2]}, "PBEsol's initial-state changes of the near atoms' lines, with no hole, eV": {"Ga142 2p": 0.23, "Al214 2p": 0.1, "Al200 2p": 0.16, "O177 1s": 0.15, "O206 1s": -0.37, "N128 1s": 0.02, "N124 1s": -0.04, "O156 1s": -0.47, "O161 1s": 0.07, "Ga141 2p": -0.13, "Al276 2p": -0.18, "N129 1s": -0.12, "O278 1s": 0.06, "O153 1s": -0.18, "O162 1s": 0.03, "Ga138 2p": -0.08, "Ga147 2p": -0.04, "O238 1s": 0.41, "N123 1s": -0.06}}], "agreement_of_the_functionals_on_the_changes": {"margin": 0.1, "all methods": {"on_each_atom's_sign": {"agree": 7, "disagree": 0, "too_close_to_tell": 2}, "on_each_pair's_order": {"agree": 35, "disagree": 0, "too_close_to_tell": 1}}, "r²SCAN against HSE06": {"on_each_atom's_sign": {"agree": 7, "disagree": 0, "too_close_to_tell": 2}, "on_each_pair's_order": {"agree": 35, "disagree": 0, "too_close_to_tell": 1}, "mean_difference": -0.0278, "mean_absolute_difference_as_percent_of_the_mean_size": 2.6, "mean_absolute_difference_in_changes_between_atoms_as_percent_of_their_mean_size": 2.9}, "PBEsol against HSE06": {"on_each_atom's_sign": {"agree": 7, "disagree": 0, "too_close_to_tell": 2}, "on_each_pair's_order": {"agree": 35, "disagree": 0, "too_close_to_tell": 1}, "mean_difference": -0.0911, "mean_absolute_difference_as_percent_of_the_mean_size": 7.3, "mean_absolute_difference_in_changes_between_atoms_as_percent_of_their_mean_size": 6.9}}, "median minutes for one hole on 32 CPUs, with each functional starting from the last one's orbitals": {"PBEsol": 5.7, "r²SCAN": 5.5, "HSE06": 45.6}, "run_times": ["single points of the ground state in VASP, in PBEsol, then r²SCAN, then HSE06, 4 runs (285 to 286 atoms): 2,913 to 5,727 s each on 32 vCPUs (AMD EPYC, Intel Xeon).", "single points with a core hole in VASP, in PBEsol, then r²SCAN, then HSE06, 19 runs (285 to 286 atoms): 2,319 to 5,076 s each on 32 vCPUs (AMD EPYC, Intel Xeon).", "single points with a core hole in VASP, in PBEsol, then r²SCAN (286 atoms): 767 s on 32 vCPUs (AMD EPYC)."]}